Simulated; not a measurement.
{"subject": "A step of wet etching: the B–O bond of B(OH)₂–OSi(OH)₃, attacked in water by F⁻, with no further water molecules", "context": "The cluster is a free molecule that stands for one site of borosilicate glass, with no lattice to hold it. The etchant is met in ammonium fluoride and buffered HF. Clusters and etchants are crossed systematically, so this needn't be a workable etch, and one step's rate isn't a film's etch rate.", "cluster_smiles": "O[Si](O)(O)[O:2][B:1](O)O", "etchant_smiles": "[F-:3]", "numbered_atoms": "1 is the centre, 2 leaves it, and 3 or an atom like it attacks. Protons on N, O, S and halogens are free to move, so the names are of the starting forms.", "total_charge": -1, "method": {"search": "A learned potential (OrbMol-v2), with a correction for the solvent that we fitted to DFT, searched at random for the complexes, intermediates and saddles, with protons passing directly or by way of the other molecules. It kept only paths on which the named etchant breaks the named bond, though a water may bind the centre too, and which leave the cluster's other bonds whole. So an attack by another of the molecules, on another bond or on a capping group may be faster. Most of that search ran on a quicker network that we taught to copy the potential, which then refined the lowest. All structures are closed shells, so no path by way of radicals, or of the solid's own electrons and holes, was searched.", "structures_and_vibrations": "B3LYP-D4 in PySCF, in a C-PCM continuum of water with SMD's radii (but at least 2 Å for metals), then converged the lowest candidates, followed each saddle downhill to both its ends by relaxations in short steps, and gave the vibrations, by differences of its forces. Its basis is def2-SVP on H to F, and def2-TZVP on heavier atoms without the main groups' f functions, with diffuse functions on N, chalcogens and halogens. Every structure, vibration and energy here is from DFT or beyond. ", "energies": "Final energies are single points by PySCF, in the def2-TZVPD basis with density fitting, in SMD's continuum of water at 25 °C, with SMD18's radii for Br and I and at least 2 Å for each metal. Elements past Kr have def2's scalar-relativistic core potentials, and there is no other relativity, no spin–orbit coupling and no counterpoise correction. The second continuum is C-PCM, with 1.2 times the van der Waals radii (1.32 Å for H, and at least 2.4 Å for metals) and no surface tensions. The values in a vacuum are on the same structures. There most ions with two or more negative charges don't bind their last electrons, which only the basis holds in. CCSD(T) is a composite estimate of its basis limit in a vacuum, with ωB97M-V's solvation energy added: Hartree–Fock in quadruple zeta, MP2's correlation extrapolated from triple and quadruple zeta (both by PySCF), and Psi4's DLPNO-CCSD(T) less its local MP2 in triple zeta, with its normal cut-offs, but for a tight one on pairs and looser ones on triples. The bases are jun-cc-pV(n+d)Z for H, B to F and Al to Cl, cc-pwCVnZ for the d block, and aug-cc-pwCVnZ less its highest diffuse shell for the heavier p block, with core potentials from Cu on. The d block's outer cores and the heavier p block's d shells are correlated, and other cores are frozen. On 14 small reactions of ours, the local approximation was 0.014 eV (0.6% of their mean size) from canonical CCSD(T) on average, and at most 0.04 eV (3%), and bound every complex a little too weakly.", "charges_and_bond_orders": "Charges, Wiberg's bond orders (both in intrinsic atomic orbitals) and frontier levels are ωB97M-V's in SMD. Atoms are numbered by their lines in that point's own structure, and angles are in degrees.", "free_energies": "A free energy adds to each method's energy the zero-point and thermal terms of a rigid rotor and harmonic oscillator, with Grimme's free-rotor entropy for soft modes, at 1 mol/L. Each state is the lowest arrangement that was found for it, with no symmetry number or entropy of conformers, so values are for one bond. Changes of conformer and of hydrogen bonds, the moves of protons away from an intermediate's centre or within the reactants' and products' complexes, and a metal's uptake of water are all taken to be fast.", "barriers_and_rates": "The barrier is the largest rise in free energy along the path, from the separate reactants, their complex, or any intermediate that is reached before that rise's top. B3LYP-D4, with estimated thermal terms, judges which minima off the path are so reached. But where such a minimum seemed deep enough to raise the barrier, and its way in lay within about 30 kJ/mol of that top, ωB97M-V at 25 °C settles it for all methods. Every method's barrier is along the path that is lowest by ωB97M-V, which needn't be its own lowest. Rates are Eyring's, with no tunnelling or recrossing. The continuum is that of pure water at 25 °C at every temperature, which is a rough stand-in for a hot or concentrated bath, and its own entropy is counted in the energy. Bringing molecules together costs a gas's entropy here, so a barrier from the separate reactants probably grows too fast with temperature, by roughly 15 kJ/mol in 100 K, and these rates give no reliable activation energy."}, "known_errors": "These calculations missed their check against measurements, in every method. On 31 measured rates of molecules in water, ωB97M-V's barriers are 13 kJ/mol (17%) off on average, which is over a hundredfold in rate. It orders 49 of 53 clearly different pairs of molecules' rates rightly, but its differences are about as far off as the measured ones are large. Against 19 etch rates of Si, Ge and their compounds, each taken as one site's barrier, it's 27 kJ/mol (30%) off, and orders only 16 of 21 clear pairs rightly, so it doesn't predict selectivities. Its 22 activation energies are 30 kJ/mol (51%) too low on average. No molecule tested an oxidation, fluoride's attack on Si, or any bond of Si or Ge but Si–O, and nothing tested HfO₂, ZrO₂, a low-k film or any III–V compound but AlN. For four reactions of fluoroborates, ωB97M-V's barriers are 16 kJ/mol (17%) off on average. The continuum alone hydrates a small ion too weakly, so with few waters the separate reactants lie too high, by tens of kJ/mol where there are none, and the levels above them are too low. The barrier can still be much higher, with so little water to carry a proton or hydrate the group that leaves. In our own tests, three new searches in place of the one, with an earlier and less thorough way of following them up, moved 102 barriers by 4 kJ/mol (6%) on average, 13 of them by over 10, and by at most 26. Converging and vibrating the structures again in a triple-zeta basis on every atom moved 21 smaller cases' barriers by 1.2 kJ/mol (1.4%) on average, and by at most 4. The forces leave out the grid's response. Adding it, on a finer grid, moved 34 structures' free energies by 0.3 kJ/mol on average (0.4% of a typical barrier), and by at most 3.", "separate_reactants": {"about": "The zero of every level is the cluster alone at 1 mol/L, and the etchant together with its waters at 1 mol/L, each in the continuum.", "cluster": {"centre": "B2", "centre's_charge": 0.99, "centre's_neighbours": [{"atoms": "B2–O4", "group": "O(Si), which leaves", "length_ang": 1.375, "bond_order": 0.94, "charge": -0.89, "hydrogen_bonds_accepted": 0}, {"atoms": "B2–O1", "group": "OH", "length_ang": 1.367, "bond_order": 1.01, "charge": -0.75, "hydrogen_bonds_accepted": 0, "angle_from_the_leaving_atom": 121}, {"atoms": "B2–O3", "group": "OH", "length_ang": 1.369, "bond_order": 1.0, "charge": -0.75, "hydrogen_bonds_accepted": 0, "angle_from_the_leaving_atom": 119}], "highest_filled_eV": -11.565, "lowest_empty_eV": 0.49}, "etchant_with_its_waters": {"molecules": "F⁻", "highest_filled_eV": -10.196}}, "mechanism": "associative: the centre takes a new group, and the bond breaks afterwards", "lowest_path_found": [{"point": "the reactants' complex", "molecules": "BSiH₅O₆ + F⁻", "free_energy_at_25_C_kJ_per_mol": {"ωB97M-V": -60.6, "PBE0-D3(BJ)": -67.8, "r²SCAN-D4": -74.1, "LC-ωPBE-D3(BJ)": -58.1, "CCSD(T)": -63.3, "ωB97M-V in C-PCM": -61.4}, "energy_without_thermal_terms_by_ωB97M-V_kJ_per_mol": -86.4, "centre": "B6", "centre's_charge": 0.97, "centre's_neighbours": [{"atoms": "B6–O5", "group": "O(Si), which leaves", "length_ang": 1.377, "bond_order": 0.94, "charge": -0.88, "hydrogen_bonds_accepted": 0}, {"atoms": "B6–O7", "group": "OH", "length_ang": 1.38, "bond_order": 0.98, "charge": -0.76, "hydrogen_bonds_accepted": 0, "angle_from_the_leaving_atom": 115}, {"atoms": "B6–O8", "group": "OH", "length_ang": 1.357, "bond_order": 1.06, "charge": -0.8, "hydrogen_bonds_accepted": 0, "angle_from_the_leaving_atom": 125}]}, {"point": "saddle 1", "what": "Between the two ends of its descents, B6–F9 forms.", "unstable_mode_per_cm": "224i", "that_mode_mostly_changes": ["B6–F9"], "free_energy_at_25_C_kJ_per_mol": {"ωB97M-V": -27.9, "PBE0-D3(BJ)": -27.0, "r²SCAN-D4": -37.9, "LC-ωPBE-D3(BJ)": -21.4, "CCSD(T)": -26.9, "ωB97M-V in C-PCM": -23.7}, "energy_without_thermal_terms_by_ωB97M-V_kJ_per_mol": -56.8, "centre": "B6", "centre's_charge": 0.94, "centre's_neighbours": [{"atoms": "B6–O5", "group": "O(Si), which leaves", "length_ang": 1.397, "bond_order": 0.89, "charge": -0.9, "hydrogen_bonds_accepted": 0}, {"atoms": "B6–O7", "group": "OH", "length_ang": 1.387, "bond_order": 0.95, "charge": -0.77, "hydrogen_bonds_accepted": 0, "angle_from_the_leaving_atom": 119}, {"atoms": "B6–O8", "group": "OH", "length_ang": 1.389, "bond_order": 0.94, "charge": -0.77, "hydrogen_bonds_accepted": 0, "angle_from_the_leaving_atom": 117}, {"atoms": "B6–F9", "group": "F", "length_ang": 2.11, "bond_order": 0.22, "charge": -0.71, "hydrogen_bonds_accepted": 1, "angle_from_the_leaving_atom": 97}]}, {"point": "intermediate 1", "what": "an adduct", "molecules": "BSiH₅O₆F⁻", "free_energy_at_25_C_kJ_per_mol": {"ωB97M-V": -69.1, "PBE0-D3(BJ)": -67.5, "r²SCAN-D4": -74.9, "LC-ωPBE-D3(BJ)": -64.3, "CCSD(T)": -73.1, "ωB97M-V in C-PCM": -63.9}, "energy_without_thermal_terms_by_ωB97M-V_kJ_per_mol": -100.4, "centre": "B6", "centre's_charge": 0.94, "centre's_neighbours": [{"atoms": "B6–O5", "group": "O(Si), which leaves", "length_ang": 1.478, "bond_order": 0.74, "charge": -0.94, "hydrogen_bonds_accepted": 0}, {"atoms": "B6–O7", "group": "OH", "length_ang": 1.467, "bond_order": 0.77, "charge": -0.81, "hydrogen_bonds_accepted": 1, "angle_from_the_leaving_atom": 109}, {"atoms": "B6–O8", "group": "OH", "length_ang": 1.457, "bond_order": 0.81, "charge": -0.84, "hydrogen_bonds_accepted": 0, "angle_from_the_leaving_atom": 113}, {"atoms": "B6–F9", "group": "F", "length_ang": 1.451, "bond_order": 0.67, "charge": -0.55, "hydrogen_bonds_accepted": 0, "angle_from_the_leaving_atom": 106}]}, {"point": "saddle 2", "what": "Between the two ends of its descents, B6–O5 breaks.", "unstable_mode_per_cm": "90i", "that_mode_mostly_changes": ["O5–B6"], "free_energy_at_25_C_kJ_per_mol": {"ωB97M-V": 13.3, "PBE0-D3(BJ)": 17.2, "r²SCAN-D4": 5.3, "LC-ωPBE-D3(BJ)": 26.3, "CCSD(T)": 9.9, "ωB97M-V in C-PCM": 28.0}, "energy_without_thermal_terms_by_ωB97M-V_kJ_per_mol": -15.7, "centre": "B6", "centre's_charge": 1.02, "centre's_neighbours": [{"atoms": "B6–O5", "group": "O(Si), which leaves", "length_ang": 2.506, "bond_order": 0.13, "charge": -1.17, "hydrogen_bonds_accepted": 0}, {"atoms": "B6–O7", "group": "OH", "length_ang": 1.362, "bond_order": 1.0, "charge": -0.78, "hydrogen_bonds_accepted": 0, "angle_from_the_leaving_atom": 93}, {"atoms": "B6–O8", "group": "OH", "length_ang": 1.366, "bond_order": 1.0, "charge": -0.75, "hydrogen_bonds_accepted": 0, "angle_from_the_leaving_atom": 101}, {"atoms": "B6–F9", "group": "F", "length_ang": 1.364, "bond_order": 0.8, "charge": -0.47, "hydrogen_bonds_accepted": 0, "angle_from_the_leaving_atom": 90}]}, {"point": "the products' complex", "molecules": "SiH₃O₄⁻ + BH₂O₂F", "free_energy_at_25_C_kJ_per_mol": {"ωB97M-V": -29.7, "PBE0-D3(BJ)": -36.5, "r²SCAN-D4": -43.8, "LC-ωPBE-D3(BJ)": -22.6, "CCSD(T)": -36.0, "ωB97M-V in C-PCM": -24.7}, "energy_without_thermal_terms_by_ωB97M-V_kJ_per_mol": -53.8, "centre": "B6", "centre's_charge": 1.04, "centre's_neighbours": [{"atoms": "B6–O5", "group": "O(Si), which leaves", "length_ang": 3.385, "bond_order": 0, "charge": -1.13, "hydrogen_bonds_accepted": 1}, {"atoms": "B6–O7", "group": "OH", "length_ang": 1.341, "bond_order": 1.1, "charge": -0.81, "hydrogen_bonds_accepted": 0}, {"atoms": "B6–O8", "group": "OH", "length_ang": 1.359, "bond_order": 1.02, "charge": -0.78, "hydrogen_bonds_accepted": 0}, {"atoms": "B6–F9", "group": "F", "length_ang": 1.371, "bond_order": 0.79, "charge": -0.48, "hydrogen_bonds_accepted": 0}]}], "barrier": {"at_25_C_kJ_per_mol": {"ωB97M-V": 82.4, "PBE0-D3(BJ)": 85.1, "r²SCAN-D4": 80.3, "LC-ωPBE-D3(BJ)": 90.6, "CCSD(T)": 83.0, "ωB97M-V in C-PCM": 91.8}, "range_over_the_methods_kJ_per_mol": 11.5, "that_range_as_percent_of_ωB97M-V's_barrier": 14, "by_ωB97M-V_it_runs": "from intermediate 1 to saddle 2", "its_parts_by_ωB97M-V_kJ_per_mol": {"energy_in_a_vacuum": 111.8, "the_continuum": -27.1, "zero_point_energy": -1.4, "thermal_enthalpy": -0.1, "minus_T_times_entropy": -0.8}, "the_same_rise_by_the_structures'_B3LYP-D4_kJ_per_mol": 78.2}, "rates": [{"celsius": 25, "barrier_by_ωB97M-V_kJ_per_mol": 82.4, "log10_of_the_rate_per_second_with_1_mol_per_L_of_etchant": {"ωB97M-V": -1.6, "PBE0-D3(BJ)": -2.1, "r²SCAN-D4": -1.3, "LC-ωPBE-D3(BJ)": -3.1, "CCSD(T)": -1.8, "ωB97M-V in C-PCM": -3.3}, "log10_of_the_dilute_rate_constant_from_the_separate_reactants_by_ωB97M-V_L_per_mol_s": "so high that the reactants' meeting would limit it"}, {"celsius": 80, "barrier_by_ωB97M-V_kJ_per_mol": 82.2, "log10_of_the_rate_per_second_with_1_mol_per_L_of_etchant": {"ωB97M-V": 0.7, "PBE0-D3(BJ)": 0.2, "r²SCAN-D4": 1.0, "LC-ωPBE-D3(BJ)": -0.5, "CCSD(T)": 0.6, "ωB97M-V in C-PCM": -0.7}}], "net_reaction": {"about": "That bond's reaction with the neutral reagent, between separate molecules in the continuum with no explicit water, each at 1 mol/L but for water, which is pure. Against eight measured equilibria, ωB97M-V's net reactions are 28 kJ/mol (109%) too favourable for the four in which HF replaces a borate's OH, and 6 (47%) off on average for the rest. Against the NBS tables (Wagman et al., J. Phys. Chem. Ref. Data 11, Suppl. 2, 1982), ωB97M-V in SMD hydrates a lone HF 14 kJ/mol (43%) too weakly, and a water 4 kJ/mol (16%) too strongly, which by itself makes the side with HF too high.", "smiles": "F + OB(O)O[Si](O)(O)O >> OB(O)F + O[Si](O)(O)O", "free_energy_at_25_C_kJ_per_mol": {"ωB97M-V": -24.8, "PBE0-D3(BJ)": -24.6, "r²SCAN-D4": -27.4, "LC-ωPBE-D3(BJ)": -23.5, "CCSD(T)": -23.3, "ωB97M-V in C-PCM": -20.8}, "energy_without_thermal_terms_by_ωB97M-V_kJ_per_mol": -15.8}, "starts_in_the_search": 10742, "series": ["B–OSi(OH)₃, with OH or F on the centre, in which what changes is the number of F groups on the centre", "B(OH)₂ bound to a bridge, in which what changes is the group that leaves", "B(OH)₂–OSi(OH)₃ with each etchant"], "structures_ang": {"the separate cluster": ["O 2.422 1.452 0.560", "B 1.533 0.458 0.258", "O 1.956 -0.838 0.142", "O 0.203 0.745 0.060", "Si -1.135 -0.137 -0.262", "O -1.400 -1.011 1.094", "O -0.992 -1.056 -1.603", "O -2.360 0.864 -0.652", "H 2.009 2.328 0.617", "H 2.907 -0.954 0.293", "H -2.158 -1.614 1.121", "H -0.351 -1.783 -1.606", "H -2.633 1.546 -0.021"], "the reactants' complex": ["O -2.152 -1.687 0.053", "Si -0.815 -0.893 0.576", "O 0.451 -1.889 0.658", "O -1.160 -0.355 2.087", "O -0.557 0.375 -0.418", "B 0.332 1.320 -0.877", "O -0.241 2.391 -1.534", "O 1.679 1.255 -0.734", "F 2.632 -0.771 0.402", "H -2.161 -2.024 -0.855", "H 1.389 -1.472 0.574", "H -1.874 0.292 2.192", "H 0.419 3.023 -1.854", "H 2.058 0.436 -0.269"], "saddle 1": ["O -0.086 -1.027 -2.602", "Si 0.204 0.030 -1.385", "O -0.267 1.440 -2.080", "O 1.752 0.057 -0.891", "O -0.709 -0.375 -0.087", "B -0.623 -0.018 1.261", "O -1.120 -0.884 2.224", "O -0.581 1.339 1.556", "F 1.433 -0.427 1.495", "H 0.122 -1.961 -2.449", "H -0.136 2.257 -1.576", "H 1.774 -0.147 0.122", "H -1.169 -1.796 1.904", "H -0.593 1.512 2.509"], "intermediate 1": ["O -0.488 -1.427 1.932", "Si -0.847 -0.087 1.049", "O -1.644 0.805 2.171", "O -1.825 -0.465 -0.221", "O 0.450 0.684 0.470", "B 1.082 0.482 -0.850", "O 0.049 0.592 -1.886", "O 1.749 -0.808 -0.971", "F 2.055 1.548 -0.998", "H 0.033 -2.118 1.497", "H -2.010 1.656 1.890", "H -1.393 -0.181 -1.062", "H 0.355 0.223 -2.726", "H 2.435 -0.903 -0.295"], "saddle 2": ["O 0.766 1.427 2.419", "Si 0.168 0.399 1.254", "O 1.562 -0.201 0.535", "O -0.497 -0.841 2.156", "O -0.771 1.013 0.157", "B -0.582 -0.432 -1.882", "O 0.737 -0.134 -2.049", "O -1.569 0.102 -2.659", "F -0.954 -1.515 -1.140", "H 0.112 1.924 2.932", "H 2.104 -0.821 1.044", "H -1.056 -1.453 1.655", "H 1.248 -0.320 -1.227", "H -1.268 0.851 -3.195"], "the products' complex": ["O -0.636 -2.762 -0.204", "Si -0.018 -1.401 0.513", "O 0.115 -1.964 2.067", "O -1.193 -0.206 0.487", "O 1.282 -0.791 -0.133", "B 0.558 2.385 -1.052", "O 1.569 1.505 -1.093", "O -0.694 2.220 -0.548", "F 0.794 3.626 -1.586", "H -0.732 -2.735 -1.167", "H 0.501 -1.356 2.714", "H -2.070 -0.404 0.847", "H 1.406 0.557 -0.683", "H -0.881 1.326 -0.163"]}, "run_times": ["search by a learned potential (OrbMol-v2) plus a model of solvation, 2 runs (13 to 14 atoms): 172 to 837 s each on 16 vCPUs (AMD EPYC, Intel Xeon).", "convergence of saddles, with the descents to their ends, by B3LYP-D4 in C-PCM water, in PySCF, 2 runs (14 atoms): 246 to 553 s each on 4 vCPUs (AMD EPYC).", "relaxation of the lowest candidates by B3LYP-D4 in C-PCM water, in PySCF, 8 runs (1 to 14 atoms): 10 to 283 s each on 4 vCPUs (AMD EPYC).", "vibrations by B3LYP-D4 in C-PCM water, in PySCF, 6 runs (13 to 14 atoms): 98 to 165 s each on 16 vCPUs (AMD EPYC).", "search by a learned potential (OrbMol-v2) plus a model of solvation, 3 runs (2 to 9 atoms): 11 to 208 s each on 4 vCPUs (AMD EPYC).", "vibrations by B3LYP-D4 in C-PCM water, in PySCF, 3 runs (2 to 9 atoms): 7 to 62 s each on 4 vCPUs (AMD EPYC).", "def2-TZVPD single points in PySCF, in four functionals in SMD water, and in ωB97M-V also in C-PCM and a vacuum, 10 runs (1 to 14 atoms): 8 to 358 s each on 4 vCPUs (AMD EPYC, Intel Xeon)."]}